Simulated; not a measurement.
{"material": "amorphous SiO₂/largely crystalline HfO₂ with an oxide layer of 75% Ta and 25% Mo", "family": "dipole layers between amorphous silica and largely crystalline hafnia", "design": {"dopant": "Mo", "codopant": "Ta", "share": 75}, "added_cations_1e14_per_cm2": {"Mo": 1.81, "Ta": 5.44}, "method": "Learned potentials made this structure. NEP89 quenched the two films, and PET-MAD relaxed them, and then, with every mass set to 25 u, melted the middle of the stack at 5000 K, held it at 3200 K for 4.5 ps, cooled it to 1400 K in 9 ps and then to 100 K, and relaxed it. r²SCAN at 500 eV (PAW, Γ point, dipole correction) then relaxed it for up to 12 steps, towards 0.12 eV/Å. Atoms tagged 0 stayed where the potentials put them, and those tagged 2 moved as one body. The undoped stacks' and crystalline oxides' values were calculated beforehand in the DFT code, with the same PAW files. A threshold shift is the vacuum step of a blank, which is the same stack with a layer of HfO₂, less this stack's.", "check_against_measurements": "This method missed its check: for six elements, differences between mean shifts were 0.32 V off, where 0.25 was allowed and predicting no change gives 0.44. That supports a large change's direction, and not its size. The other quantities are unchecked. No measured shift was compared for Mo.", "limits": "There is no silicon channel, gate metal or fixed charge, and the layer was put at the interface by hand. The potentials have no explicit long-range electrostatics. PET-MAD's energies favour large dipoles more than r²SCAN's do, so it probably exaggerates differences between layers. The slab's free faces can set its gap. The melt's height is fixed by an assumed volume for each oxide, which the added thickness mostly repeats.", "note": "This is one small glass. Its step scatters from glass to glass by 0.6 to 1.2 V, depending on the layer, so only the mean of many is a prediction. A state's shares are as the DFT code divides it among the atoms, and another division would give other shares.", "zero_of_the_shifts": "The blank only adds HfO₂ to HfO₂, which should shift nothing, yet its vacuum step lies 0.26 ± 0.05 V from that of the stack with no layer, for an unknown cause. So the zero of these shifts is unsure by about that much, and those from the blank were mostly more negative than the measured ones.", "threshold_shift_of_all_cells_V": {"mean": -0.332, "standard_error": 0.071, "cells": 123, "mean_from_the_stack_with_no_layer": -0.061}, "r2SCAN": {"vacuum_step_hafnia_less_silica_eV": -3.796, "slab_gap_eV": 0.983, "highest_filled_state_shares": {"O": 0.96, "Si": 0.04, "Hf": 0.0, "Mo": 0.0, "Ta": 0.0}, "lowest_empty_state_shares": {"O": 0.38, "Si": 0.0, "Hf": 0.04, "Mo": 0.55, "Ta": 0.02}, "threshold_shift_V": 2.373, "largest_force_left_eV_per_angstrom": 0.092, "dopants": {"Mo": {"effective_coordination_number": 3.89, "oxygen_bond_angstrom": 1.789, "share_of_its_oxygens_on_Si": 0.11, "share_of_its_oxygens_on_Hf": 0.33}, "Ta": {"effective_coordination_number": 4.91, "oxygen_bond_angstrom": 1.925, "share_of_its_oxygens_on_Si": 0.23, "share_of_its_oxygens_on_Hf": 0.5}}, "Si_O_Si_bridges": 43, "oxygens_on_one_Si": 11, "O_O_bonds": 0}, "structure_from_the_learned_potentials": {"cell_angstrom": [10.5, 10.5, 30.0], "elements": "O O Si O O O O O O Si Si O Si Si Si O O O Si O O O Si O O O Si Si O O Si O O O Si O Si O O Si O O O O O Si O Si O Si Si O O Si Si Si O O O O O Si O O O O Si Si O O O O Hf Hf O Hf O O Hf O Hf O O Hf Hf O Hf O Hf O O O O O O Hf O O O O O Hf O Hf O O Hf Hf O O Hf O O O O O O O O O Hf O O O O Hf O O Hf Hf Hf O O Hf O Hf Hf O O O O O Hf O Mo O Ta Ta O O O O O O O Ta O O O O Mo Ta O O O Ta O O O Ta O O O", "tags": "10000100011111010100010000011110100100011101110110011100100100010010101011121212111122212122221111112211112121212221212212112212111122222222112211111111111111111111111111111", "positions_angstrom": [[5.209, 4.553, 10.125], [2.27, 1.735, 8.366], [4.449, 5.534, 6.168], [8.019, 7.15, 5.175], [8.524, 3.012, 6.4], [6.082, 6.815, 11.41], [5.318, 6.712, 5.427], [0.569, 9.319, 8.615], [6.514, 10.289, 7.666], [2.979, 0.707, 9.795], [2.277, 8.58, 11.218], [5.669, 8.49, 9.503], [9.246, 3.077, 14.769], [1.204, 10.337, 17.526], [6.81, 8.898, 8.483], [7.161, 3.328, 18.135], [5.598, 1.404, 5.802], [8.318, 9.05, 9.114], [6.651, 0.181, 6.067], [6.735, 7.722, 7.373], [9.37, 0.597, 7.819], [4.565, 0.214, 13.196], [8.494, 4.187, 7.512], [1.124, 5.967, 8.291], [9.398, 8.479, 6.866], [2.342, 7.92, 7.144], [1.857, 1.486, 6.778], [9.666, 3.792, 10.139], [4.592, 0.568, 10.451], [5.586, 3.899, 14.822], [7.449, 3.035, 12.124], [7.057, 4.287, 8.213], [3.855, 8.221, 11.439], [2.818, 5.676, 6.074], [5.484, 4.293, 8.557], [0.267, 2.825, 10.786], [4.62, 2.615, 6.3], [8.17, 0.663, 5.631], [8.886, 5.684, 7.096], [5.433, 8.27, 11.066], [2.082, 10.163, 10.89], [3.836, 7.668, 18.109], [1.88, 10.378, 6.546], [9.031, 6.577, 17.778], [10.131, 5.362, 10.367], [1.142, 5.865, 9.914], [4.791, 5.529, 7.763], [1.786, 3.202, 11.192], [6.211, 9.498, 11.793], [1.972, 9.331, 7.779], [1.638, 6.504, 6.824], [8.243, 3.324, 10.75], [1.435, 8.442, 12.642], [5.539, 5.299, 11.513], [9.27, 1.555, 6.496], [6.573, 7.714, 5.753], [1.629, 7.335, 10.387], [0.367, 1.914, 6.219], [4.869, 4.063, 5.568], [6.518, 1.694, 12.05], [4.868, 2.918, 7.902], [9.285, 6.987, 6.214], [3.149, 9.836, 8.771], [6.56, 4.37, 12.334], [9.59, 3.572, 8.54], [6.321, 9.27, 5.281], [5.455, 0.459, 11.803], [9.541, 9.507, 8.122], [2.809, 2.097, 10.729], [3.066, 2.214, 5.98], [2.097, 4.696, 10.563], [0.346, 6.641, 5.822], [5.142, 4.288, 20.709], [0.198, 1.823, 19.541], [10.229, 0.239, 20.99], [3.08, 0.794, 23.288], [5.572, 5.539, 18.876], [8.33, 9.885, 22.809], [5.872, 9.754, 17.746], [6.579, 7.48, 24.822], [8.344, 1.633, 17.718], [1.657, 0.292, 19.103], [1.815, 3.057, 19.368], [3.275, 2.131, 18.204], [10.08, 6.041, 23.299], [3.076, 4.667, 24.772], [8.334, 3.376, 24.395], [9.909, 0.052, 12.395], [4.832, 8.628, 24.393], [4.469, 0.389, 18.69], [1.332, 7.157, 23.006], [4.829, 1.912, 23.002], [4.831, 7.159, 23.004], [3.078, 9.918, 24.756], [2.678, 4.424, 14.731], [8.244, 10.191, 20.494], [1.755, 3.13, 16.655], [3.4, 8.63, 20.786], [1.91, 0.614, 13.954], [0.689, 8.035, 19.942], [10.079, 7.479, 24.822], [3.08, 6.04, 23.299], [10.407, 3.18, 21.031], [0.454, 4.557, 17.049], [0.663, 5.481, 18.956], [7.71, 10.283, 18.482], [6.579, 6.044, 23.296], [4.709, 10.368, 20.67], [10.084, 2.227, 24.815], [1.314, 8.765, 17.331], [8.33, 8.631, 24.394], [10.232, 0.57, 17.663], [8.335, 4.636, 22.816], [1.334, 1.911, 22.997], [1.326, 9.883, 22.808], [2.952, 0.639, 21.242], [6.582, 9.923, 24.765], [6.617, 7.669, 17.563], [4.836, 9.884, 22.81], [10.085, 4.669, 24.773], [1.592, 9.558, 20.788], [3.08, 2.224, 24.822], [10.133, 5.783, 21.198], [10.202, 9.356, 14.81], [4.826, 4.633, 22.816], [4.83, 3.376, 24.397], [6.014, 6.183, 21.168], [6.581, 4.67, 24.767], [4.626, 7.2, 19.977], [8.465, 3.82, 20.776], [1.372, 4.636, 20.62], [3.223, 5.604, 20.891], [8.329, 7.16, 23.004], [10.082, 0.792, 23.289], [6.58, 2.23, 24.818], [1.33, 8.627, 24.393], [6.58, 0.794, 23.29], [3.083, 7.477, 24.825], [10.08, 9.921, 24.764], [8.332, 1.911, 23.002], [5.757, 8.857, 19.738], [6.969, 5.18, 16.441], [1.333, 3.376, 24.395], [1.33, 4.632, 22.814], [7.166, 6.042, 17.934], [4.478, 3.344, 17.245], [6.164, 3.111, 16.532], [1.918, 2.571, 14.638], [1.619, 6.173, 16.544], [8.525, 3.063, 13.335], [4.992, 9.721, 15.971], [3.683, 1.91, 15.062], [6.69, 3.27, 21.223], [4.257, 5.415, 12.541], [8.136, 5.428, 19.642], [9.728, 6.878, 19.598], [9.864, 3.104, 18.131], [9.825, 4.461, 15.41], [0.035, 2.089, 14.77], [8.6, 1.762, 19.827], [0.546, 9.876, 13.431], [4.279, 5.157, 14.4], [2.708, 8.836, 15.05], [6.55, 0.502, 21.193], [8.572, 8.233, 20.178], [3.699, 10.49, 14.83], [2.405, 0.585, 16.737], [4.258, 2.782, 19.842], [6.358, 1.224, 16.892], [2.736, 7.612, 16.554], [8.129, 2.501, 15.811], [4.192, 6.652, 15.488], [1.81, 3.146, 12.84]]}, "structure_after_r2SCAN": {"cell_angstrom": [10.5, 10.5, 30.0], "elements": "O O Si O O O O O O Si Si O Si Si Si O O O Si O O O Si O O O Si Si O O Si O O O Si O Si O O Si O O O O O Si O Si O Si Si O O Si Si Si O O O O O Si O O O O Si Si O O O O Hf Hf O Hf O O Hf O Hf O O Hf Hf O Hf O Hf O O O O O O Hf O O O O O Hf O Hf O O Hf Hf O O Hf O O O O O O O O O Hf O O O O Hf O O Hf Hf Hf O O Hf O Hf Hf O O O O O Hf O Mo O Ta Ta O O O O O O O Ta O O O O Mo Ta O O O Ta O O O Ta O O O", "tags": "10000100011111010100010000011110100100011101110110011100100100010010101011121212111122212122221111112211112121212221212212112212111122222222112211111111111111111111111111111", "positions_angstrom": [[5.183, 4.603, 10.122], [2.27, 1.735, 8.366], [4.449, 5.534, 6.168], [8.019, 7.15, 5.175], [8.524, 3.012, 6.4], [5.988, 6.911, 11.448], [5.318, 6.712, 5.427], [0.569, 9.319, 8.615], [6.514, 10.289, 7.666], [2.928, 0.778, 9.738], [2.21, 8.676, 11.175], [5.653, 8.544, 9.511], [9.026, 3.461, 14.776], [0.855, 10.885, 17.475], [6.81, 8.898, 8.483], [6.836, 3.797, 18.174], [5.598, 1.404, 5.802], [8.317, 9.046, 9.12], [6.651, 0.181, 6.067], [6.735, 7.722, 7.373], [9.37, 0.597, 7.819], [4.453, 0.498, 13.078], [8.494, 4.187, 7.512], [1.124, 5.967, 8.291], [9.398, 8.479, 6.866], [2.342, 7.92, 7.144], [1.857, 1.486, 6.778], [9.614, 3.885, 10.125], [4.559, 0.702, 10.354], [5.27, 4.404, 14.834], [7.354, 3.194, 12.085], [7.057, 4.287, 8.213], [3.788, 8.349, 11.451], [2.818, 5.676, 6.074], [5.484, 4.293, 8.557], [0.177, 2.918, 10.836], [4.62, 2.615, 6.3], [8.17, 0.663, 5.631], [8.886, 5.684, 7.096], [5.365, 8.372, 11.065], [2.025, 10.258, 10.852], [3.479, 8.151, 18.062], [1.88, 10.378, 6.546], [8.616, 7.206, 17.756], [10.086, 5.45, 10.339], [1.106, 5.929, 9.9], [4.791, 5.529, 7.763], [1.713, 3.277, 11.183], [6.108, 9.626, 11.8], [1.972, 9.331, 7.779], [1.638, 6.504, 6.824], [8.164, 3.519, 10.74], [1.348, 8.574, 12.599], [5.42, 5.398, 11.503], [9.27, 1.555, 6.496], [6.573, 7.714, 5.753], [1.592, 7.395, 10.384], [0.367, 1.914, 6.219], [4.869, 4.063, 5.568], [6.487, 1.815, 11.979], [4.868, 2.918, 7.902], [9.285, 6.987, 6.214], [3.149, 9.836, 8.771], [6.398, 4.464, 12.371], [9.59, 3.572, 8.54], [6.321, 9.27, 5.281], [5.41, 0.608, 11.7], [9.541, 9.507, 8.122], [2.72, 2.156, 10.745], [3.066, 2.214, 5.98], [2.045, 4.759, 10.561], [0.346, 6.641, 5.822], [4.728, 4.862, 20.666], [-0.151, 2.389, 19.538], [9.859, 0.795, 20.97], [2.69, 1.379, 23.25], [5.19, 6.061, 18.855], [7.94, 10.47, 22.771], [5.523, 10.306, 17.716], [6.188, 8.066, 24.784], [8.01, 2.118, 17.7], [1.319, 0.853, 19.056], [1.456, 3.617, 19.42], [2.884, 2.678, 18.177], [9.689, 6.626, 23.261], [2.686, 5.252, 24.734], [7.943, 3.962, 24.357], [9.866, 0.214, 12.271], [4.441, 9.213, 24.355], [4.1, 0.937, 18.626], [0.941, 7.742, 22.968], [4.438, 2.497, 22.964], [4.44, 7.745, 22.966], [2.688, 10.503, 24.718], [2.344, 4.771, 14.715], [7.862, 10.738, 20.49], [1.531, 3.666, 16.756], [3.018, 9.211, 20.742], [1.7, 0.945, 13.916], [0.313, 8.639, 19.839], [9.688, 8.065, 24.784], [2.69, 6.626, 23.261], [9.984, 3.783, 21.001], [0.174, 5.05, 17.004], [0.259, 6.026, 18.902], [7.358, 10.799, 18.494], [6.189, 6.629, 23.258], [4.322, 10.969, 20.613], [9.694, 2.812, 24.777], [1.041, 9.321, 17.266], [7.94, 9.216, 24.356], [9.866, 1.073, 17.667], [7.945, 5.221, 22.778], [0.944, 2.496, 22.959], [0.935, 10.468, 22.77], [2.557, 1.217, 21.207], [6.192, 10.508, 24.727], [6.196, 8.201, 17.544], [4.445, 10.469, 22.772], [9.694, 5.254, 24.735], [1.218, 10.124, 20.746], [2.69, 2.809, 24.784], [9.793, 6.433, 21.169], [10.045, 9.559, 14.676], [4.435, 5.218, 22.778], [4.439, 3.962, 24.359], [5.625, 6.768, 21.133], [6.19, 5.255, 24.729], [4.251, 7.783, 19.933], [8.025, 4.306, 20.646], [0.964, 5.221, 20.589], [2.824, 6.177, 20.872], [7.938, 7.745, 22.966], [9.692, 1.377, 23.251], [6.19, 2.815, 24.78], [0.94, 9.212, 24.355], [6.19, 1.38, 23.252], [2.692, 8.062, 24.787], [9.689, 10.506, 24.726], [7.941, 2.496, 22.964], [5.375, 9.438, 19.724], [6.627, 5.666, 16.466], [0.942, 3.961, 24.357], [0.94, 5.217, 22.776], [6.784, 6.596, 17.926], [4.192, 3.796, 17.236], [5.869, 3.622, 16.523], [1.701, 2.879, 14.654], [1.269, 6.693, 16.471], [8.414, 3.257, 13.315], [4.671, 10.13, 15.955], [3.526, 2.264, 15.006], [6.272, 3.857, 21.222], [4.081, 5.575, 12.463], [7.767, 5.99, 19.61], [9.36, 7.461, 19.547], [9.53, 3.628, 18.119], [9.565, 4.882, 15.365], [-0.172, 2.489, 14.904], [8.236, 2.292, 19.819], [0.47, 10.044, 13.342], [3.922, 5.566, 14.327], [2.429, 9.286, 14.957], [6.166, 1.079, 21.16], [8.196, 8.783, 20.199], [3.525, 10.884, 14.655], [1.987, 1.202, 16.66], [3.888, 3.317, 19.839], [6.058, 1.706, 16.843], [2.422, 8.106, 16.472], [7.843, 2.991, 15.81], [3.816, 7.084, 15.391], [1.706, 3.336, 12.848]]}, "run_times": ["melt and quench of 2 cells with the learned potential PET-MAD, 64 runs (173 atoms): 2,261 to 5,002 s each on 4 vCPUs (AMD EPYC, Intel Xeon).", "r²SCAN relaxation, 128 runs (173 atoms): 143 to 1,154 s each on 16 vCPUs (AMD EPYC, Intel Xeon).", "HSE06 single point, 4 runs (173 atoms): 465 to 1,065 s each on 16 vCPUs (AMD EPYC, Intel Xeon)."]}